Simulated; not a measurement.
{"formula": "Sr3PtGa3", "space_group": "C2/m", "property": "electric field gradients and quadrupole couplings", "method": {"name": "r²SCAN", "program": "dft", "known_error": "These runs use the DFT code's usual PAW data, as the ground state did."}, "notes": ["The gradients are for atoms at rest. Vzz is the tensor's principal value of largest size. A coupling is the size of eQVzz/h, for the isotope's tabulated quadrupole moment Q (Stone, IAEA, INDC(NDS)-0833, 2021). A site's number counts its element's sites in the structure's order.", "Spin–orbit coupling is left out, which can move the gradients at and beside Pt. In our tests it moved some heavy elements' by next to nothing, and Bi's in Bi₂Se₃ by over half.", "We haven't compared a gradient at Pt with measurement, so the known error doesn't cover it.", "The gradients are those of the magnetic state, whose order, uneven filling of the orbitals or slight distortion can give a site a gradient or an asymmetry that the structure's symmetry forbids. Where it makes a site's atoms differ, the largest is given. An NQR line leaves out the hyperfine field of that order, which would split it."], "caution": "Some of these results are doubtful; see the notes after them.", "values": {"sites": {"Sr1": {"Vzz_1e21_V_per_m2": -3.93, "asymmetry": 0.9, "isotope": "87Sr", "quadrupole_coupling_size_MHz": 29.0, "highest_NQR_line_MHz": 4.5}, "Sr2": {"Vzz_1e21_V_per_m2": -1.63, "asymmetry": 0.97, "isotope": "87Sr", "quadrupole_coupling_size_MHz": 12.0, "highest_NQR_line_MHz": 1.84}, "Sr3": {"Vzz_1e21_V_per_m2": -2.68, "asymmetry": 0.74, "isotope": "87Sr", "quadrupole_coupling_size_MHz": 19.7, "highest_NQR_line_MHz": 3.14}, "Pt": {"Vzz_1e21_V_per_m2": 14.4, "asymmetry": 0.65, "Vzz_axis": "at 88° to its shortest bond (to Ga)"}, "Ga1": {"Vzz_1e21_V_per_m2": -6.25, "asymmetry": 0.81, "isotope": "69Ga", "quadrupole_coupling_size_MHz": 25.8, "highest_NQR_line_MHz": 14.2}, "Ga2": {"Vzz_1e21_V_per_m2": 5.76, "asymmetry": 0.39, "isotope": "69Ga", "quadrupole_coupling_size_MHz": 23.8, "highest_NQR_line_MHz": 12.2}, "Ga3": {"Vzz_1e21_V_per_m2": 6.17, "asymmetry": 0.45, "isotope": "69Ga", "quadrupole_coupling_size_MHz": 25.5, "highest_NQR_line_MHz": 13.2}}}, "structure": {"cell": {"a": 11.827, "b": 4.442, "c": 15.473, "beta": 109.4}, "sites": [["Sr", "4i", 0.0157, 0, 0.387], ["Sr", "4i", 0.1092, 0, 0.922], ["Sr", "4i", 0.2436, 0, 0.2347], ["Pt", "4i", 0.271, 0, 0.6131], ["Ga", "4i", 0.3144, 0, 0.4586], ["Ga", "4i", 0.4017, 0, 0.9227], ["Ga", "4i", 0.4558, 0, 0.7632]], "relaxed_in": "r²SCAN", "starting_structure": "a calculated one from the Alexandria database"}, "ground_state": {"method": "r²SCAN", "program": "dft", "energy_above_hull_meV_per_atom": 39, "magnetic_order": "antiferromagnetic"}, "notes_on_the_results": {"notes": ["By Löwdin's projections in the DFT code, Pt's d orbitals hold 9.04 electrons, and dxy + dx²−y² − (dxz + dyz)/2 − dz² is −0.07, with z along the axis of Vzz. These counts move charge from anions to cations, so they compare only between sites with like neighbours, and to about 0.03 electron. A positive imbalance makes Vzz more positive, but uneven p orbitals, which aren't counted, often outweigh it.", "The gradient at Pt is what is left of large parts that cancel.", "At Sr1, Sr2, Sr3, Ga1, Ga2 and Ga3, a coarser mesh of k-points may change the gradient by up to a quarter, or by 0.04 × 10²¹ V/m² where it is small.", "Where the asymmetry is near 1, Vzz's sign and axis say little.", "The remaining notes are on the crystal's structure and ground state.", "Only some starts reach its moments, and DFT often gives such a metal moments that the real one lacks, so this one's may not be real."]}, "run_times": {"this_property": ["r²SCAN single point with electric field gradients (28 atoms, 144 k-points, spin-polarised): 7.5 min on 16 vCPUs (Intel Xeon).", "r²SCAN single point with electric field gradients on a coarser k-mesh as a check (28 atoms, 84 k-points, spin-polarised): 3.6 min on 16 vCPUs (Intel Xeon).", "r²SCAN single point, 2 runs (28 atoms, 144 k-points, spin-polarised): 6.2 to 8.8 min each on 16 vCPUs (Intel Xeon).", "Together these used 7.0 vCPU-hours."]}}